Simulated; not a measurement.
{"formula": "MnCoB2", "space_group": "Amm2", "property": "Bader charges", "method": {"name": "r²SCAN, with Bader's analysis of the density", "program": "our DFT code", "known_error": "In our tests on over 100 crystals, our DFT code's and VASP's mean charges of an element differed by 0.01 e in the median, and by about 0.3 e at most, in perchlorates, where our DFT code's match a calculation with all the electrons."}, "notes": ["Sites are numbered by element in the order of the structure's list, and are given only where an element's atoms differ by 0.05 e or more.", "A Bader charge is not an oxidation state: in a salt it's usually smaller, and in an alloy it also counts how the atoms share the space.", "Our own script averages the atoms' charges, and gives any maximum of the density on a bond between two like atoms of a non-metal or metalloid to those atoms.", "Electrons between the atoms, as in an electride, count as an atom's unless the density has a maximum there.", "The remaining notes are on the crystal's structure and ground state.", "r²SCAN puts the magnetic metals Cr, Fe and Co too low in energy beside many of their compounds, so one that has been made can seem unstable, most of all where that element is among its competing phases.", "r²SCAN can give a metal moments that are too large, or that the real one lacks, and can choose the wrong order."], "values": {"mean_charges_e": {"Mn": 0.84, "Co": 0.29, "B": -0.56}, "charges_of_unlike_sites_e": {"B1": -0.51, "B2": -0.61}, "mean_basin_volumes_Å3": {"Mn": 8.6, "Co": 9.3, "B": 7.5}}, "structure": {"cell": {"a": 2.89, "b": 3.05, "c": 7.488}, "sites": [["Mn", "2a", 0, 0, 0], ["Co", "2b", 0.5, 0, 0.2896], ["B", "2a", 0, 0, 0.7131], ["B", "2b", 0.5, 0, 0.5789]], "relaxed_in": "r²SCAN", "starting_structure": "a calculated one from the Alexandria database"}, "ground_state": {"method": "r²SCAN", "program": "our DFT code", "energy_above_hull_meV_per_atom": 64, "magnetic_order": "ferromagnetic"}, "notes_on_the_results": {"notes": ["The remaining notes are on the crystal's structure and ground state.", "Another structure of this formula, one from OQMD in space group Pmn2_1, lies 21 meV per atom below the crystal."]}, "run_times": {"this_property": ["Our DFT code, r²SCAN single point with Bader charges (4 atoms, 6,318 k-points, spin-polarised): 41 s on 16 vCPUs (AMD EPYC)."]}}